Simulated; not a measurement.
{"formula": "PtScF7", "space_group": "P2_1/c", "property": "electric field gradients and quadrupole couplings", "method": {"name": "r²SCAN", "program": "dft", "known_error": "In our tests on 74 crystals, 83 quadrupole couplings of various elements lay typically 10% from the measured ones, and within 25% four times in five, though small ones can be far off."}, "notes": ["The gradients are for atoms at rest. Vzz is the tensor's principal value of largest size. A coupling is the size of eQVzz/h, for the isotope's tabulated quadrupole moment Q (Stone, IAEA, INDC(NDS)-0833, 2021). A site's number counts its element's sites in the structure's order.", "Spin–orbit coupling is left out, which can move the gradients at and beside Pt. In our tests it moved some heavy elements' by next to nothing, and Bi's in Bi₂Se₃ by over half.", "The remaining notes are on the crystal's structure and ground state.", "In our tests on compounds of Rh, Ir, Pd, Pt or Au with oxygen or a halogen, the gap in r²SCAN was typically 30 to 50% narrower than HSE06's, which may itself be too wide.", "With spin–orbit coupling a gap in r²SCAN is usually too narrow, so it needn't be nearer the real one than the gap without."], "caution": "Some of these results are doubtful; see the notes after them.", "structure": {"cell": {"a": 8.297, "b": 5.234, "c": 11.494, "beta": 116.33}, "sites": [["Pt", "4e", 0.2302, 0.2333, 0.4572], ["Sc", "4e", 0.3168, 0.7333, 0.2369], ["F", "4e", 0.0293, 0.7005, 0.1395], ["F", "4e", 0.1994, 0.0714, 0.0879], ["F", "4e", 0.2142, 0.5379, 0.3574], ["F", "4e", 0.2429, 0.5849, 0.0483], ["F", "4e", 0.2499, 0.0432, 0.3181], ["F", "4e", 0.4712, 0.0873, 0.7674], ["F", "4e", 0.4882, 0.2544, 0.5514]], "relaxed_in": "r²SCAN", "starting_structure": "a guess, made by putting other elements into another crystal's structure, and relaxing or resizing it with learned potentials"}, "values": {"sites": {"Pt": {"Vzz_1e21_V_per_m2": null}, "Sc": {"Vzz_1e21_V_per_m2": -2.53, "asymmetry": 0.72, "Vzz_axis": "at 51° to its shortest bond (to F)", "isotope": "45Sc", "quadrupole_coupling_size_MHz": 13.5, "highest_NQR_line_MHz": 2.73}, "F1": {"Vzz_1e21_V_per_m2": 23.2, "asymmetry": 0.08}, "F2": {"Vzz_1e21_V_per_m2": 25.0, "asymmetry": 0.13}, "F3": {"Vzz_1e21_V_per_m2": 23.0, "asymmetry": 0.16}, "F4": {"Vzz_1e21_V_per_m2": 21.8, "asymmetry": 0.15}, "F5": {"Vzz_1e21_V_per_m2": 21.1, "asymmetry": 0.04}, "F6": {"Vzz_1e21_V_per_m2": 8.21, "asymmetry": 0.32}, "F7": {"Vzz_1e21_V_per_m2": 23.2, "asymmetry": 0.2}}}, "ground_state": {"method": "r²SCAN", "program": "dft", "energy_above_hull_meV_per_atom": 0, "magnetic_order": "none"}, "notes_on_the_results": {"notes": ["In 10²¹ V/m², Vzz comes out as +2.56 (asymmetry 0.87) at Pt. That isn't given as a value, since it's what is left of large parts that cancel, on which our codes have disagreed.", "Where the asymmetry is near 1, Vzz's sign and axis say little.", "The remaining notes are on the crystal's structure and ground state.", "The ground state's band edges weren't searched for again with spin–orbit coupling, so its gap with that may be too wide."]}, "run_times": {"this_property": ["r²SCAN single point with electric field gradients (36 atoms, 96 k-points): 20 s on 16 vCPUs (AMD EPYC)."]}}